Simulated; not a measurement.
{"material": "amorphous Si₀.₇Sc₀.₃O₁.₈₅ on 4H-SiC", "family": "amorphous insulators on GaN and silicon carbide", "design": {"channel": "4H-SiC", "host": "Si", "guest": "Sc", "share": 0.3, "nitrogen": 0}, "what": "one periodic stack of amorphous Si₀.₇Sc₀.₃O₁.₈₅ and 4H-SiC(0001), with two interfaces", "formula": "Sc12C120H24O86Si148", "method": "Quenched from the melt with the learned potential PET-MAD, and partly relaxed in r²SCAN with the channel's inner planes held. The barriers use this stack's line-up, HSE06 edges for the channel, and dielectric-dependent PBE0 edges for the vibrating glass. The channel is two mirrored halves, whose backs are capped with hydrogen and face each other across a gap.", "check_against_measurements": {"summary": "Barriers for holes were compared with 18 photoemission values from three groups, mostly of simple oxides on GaN. A change of insulator within one group's values was 0.63 eV off, against 1.03 eV for predicting no change, but among the metal oxides alone it was hardly better than predicting no change. Barriers for electrons failed the same check (1.6 eV off, no better than no change), and oxynitrides, the interface's own dipole and the other properties are unchecked.", "properties": {"barrier for holes": {"bar": "missed, with an error in a change of 0.63 eV, where 0.5 was allowed and predicting no change gives 1.03", "least_change_taken_as_resolved": "0.65 eV"}}, "failed": {"barrier for electrons": "an error in a change of 1.63 eV, against a bar of 0.50 and 1.60 for predicting no change"}}, "known_limit": "Against 12 measured cases on GaN and SiC, ten of this method's conduction edges were within about 0.8 eV, as often high as low. MgO's was about 3 eV too low, and that of an oxide of Al and Ti 1.5 eV too high. So a change in the barrier for electrons between insulators was no better than predicting none.", "caveats": ["By our own rule, a cell is partly crystallised if its cations' strongest Bragg peak is over half a perfect crystal's. Glassy ones have 0.15 to 0.4 of it, and some lie between.", "The hybrid's gaps of these glasses can miss those of real films by about 2 eV either way. Silica's is 9.9 eV against a measured 8.9 (Afanas'ev and Stesmans, 2000), and MgO's barriers on GaN are 2.3 eV for holes and 0.1 for electrons, against a measured 1.2 and 2.8 (Supardan and colleagues, 2019)."], "against_photoemission": "This very pair wasn't compared. In the check's SiO₂ on 4H-SiC, the insulator's conduction edge over the channel's valence edge is 0.13 eV above one group's measured value, and the barrier for holes is 0.88 eV above one group's measured value. This design may miss by another amount.", "quench_ps": 13.8, "partly_crystallised": false, "strongest_bragg_peak_of_the_cations": 0.251, "barriers_ev": {"electrons": 2.403, "holes": 2.713}, "r2scan_gap_at_one_k_point_ev": 1.369, "largest_force_left_ev_angstrom": 0.054, "structure_from_learned_potential": {"lattice_angstrom": [[9.228, 5.328, 0.0], [-9.228, 5.328, 0.0], [0.0, 0.0, 47.802]], "sites_fractional": [["Si", 0.9992, 0.5078, 0.574], ["Si", 0.1676, 0.8384, 0.5746], ["Si", 0.9974, 0.0014, 0.5732], ["Si", 0.1661, 0.3385, 0.5748], ["Si", 0.331, 0.6656, 0.5738], ["Si", 0.3321, 0.1719, 0.5738], ["Si", 0.4959, 0.4997, 0.5748], ["Si", 0.6674, 0.8335, 0.5724], ["Si", 0.4959, 0.0015, 0.5749], ["Si", 0.6644, 0.339, 0.5729], ["Si", 0.8344, 0.6719, 0.5732], ["Si", 0.828, 0.1646, 0.5721], ["C", 0.1668, 0.6709, 0.5606], ["C", 0.3323, 0.0034, 0.5608], ["C", 0.1632, 0.1696, 0.5611], ["C", 0.3314, 0.5009, 0.5601], ["C", 0.5005, 0.8353, 0.5612], ["C", 0.4982, 0.336, 0.5599], ["C", 0.6657, 0.6667, 0.5606], ["C", 0.8316, 0.0002, 0.5593], ["C", 0.6628, 0.1687, 0.5607], ["C", 0.8331, 0.5051, 0.5604], ["C", 0.0007, 0.8365, 0.5601], ["C", 0.997, 0.3364, 0.5615], ["Si", 0.1667, 0.6675, 0.521], ["Si", 0.3331, 0.0005, 0.5212], ["Si", 0.1661, 0.1673, 0.5211], ["Si", 0.3329, 0.4998, 0.521], ["Si", 0.5, 0.8336, 0.5211], ["Si", 0.4994, 0.3338, 0.5208], ["Si", 0.6662, 0.6662, 0.5208], ["Si", 0.833, 0.9997, 0.5201], ["Si", 0.6653, 0.1668, 0.5209], ["Si", 0.8335, 0.5013, 0.5207], ["Si", 0.0004, 0.8338, 0.5207], ["Si", 1.0, 0.3343, 0.5212], ["C", 0.1667, 0.5, 0.5076], ["C", 0.3333, 0.8333, 0.5076], ["C", 0.1667, 1.0, 0.5076], ["C", 0.3333, 0.3333, 0.5076], ["C", 0.5, 0.6667, 0.5076], ["C", 0.5, 0.1667, 0.5076], ["C", 0.6667, 0.5, 0.5076], ["C", 0.8333, 0.8333, 0.5076], ["C", 0.6667, 1.0, 0.5076], ["C", 0.8333, 0.3333, 0.5076], ["C", 0.0, 0.6667, 0.5076], ["C", 0.0, 0.1667, 0.5076], ["Si", 0.1667, 0.5, 0.4679], ["Si", 0.3333, 0.8333, 0.4679], ["Si", 0.1667, 1.0, 0.4679], ["Si", 0.3333, 0.3333, 0.4679], ["Si", 0.5, 0.6667, 0.4679], ["Si", 0.5, 0.1667, 0.4679], ["Si", 0.6667, 0.5, 0.4679], ["Si", 0.8333, 0.8333, 0.4679], ["Si", 0.6667, 1.0, 0.4679], ["Si", 0.8333, 0.3333, 0.4679], ["Si", 0.0, 0.6667, 0.4679], ["Si", 0.0, 0.1667, 0.4679], ["C", 0.1667, 0.6667, 0.4547], ["C", 0.3333, 0.0, 0.4547], ["C", 0.1667, 0.1667, 0.4547], ["C", 0.3333, 0.5, 0.4547], ["C", 0.5, 0.8333, 0.4547], ["C", 0.5, 0.3333, 0.4547], ["C", 0.6667, 0.6667, 0.4547], ["C", 0.8333, 0.0, 0.4547], ["C", 0.6667, 0.1667, 0.4547], ["C", 0.8333, 0.5, 0.4547], ["C", 0.0, 0.8333, 0.4547], ["C", 0.0, 0.3333, 0.4547], ["Si", 0.1667, 0.6667, 0.4153], ["Si", 0.3333, 0.0, 0.4153], ["Si", 0.1667, 0.1667, 0.4153], ["Si", 0.3333, 0.5, 0.4153], ["Si", 0.5, 0.8333, 0.4153], ["Si", 0.5, 0.3333, 0.4153], ["Si", 0.6667, 0.6667, 0.4153], ["Si", 0.8333, 0.0, 0.4153], ["Si", 0.6667, 0.1667, 0.4153], ["Si", 0.8333, 0.5, 0.4153], ["Si", 0.0, 0.8333, 0.4153], ["Si", 0.0, 0.3333, 0.4153], ["C", 1.0, 0.5, 0.4022], ["C", 0.1667, 0.8333, 0.4022], ["C", 0.0, 0.0, 0.4022], ["C", 0.1667, 0.3333, 0.4022], ["C", 0.3333, 0.6667, 0.4022], ["C", 0.3333, 0.1667, 0.4022], ["C", 0.5, 0.5, 0.4022], ["C", 0.6667, 0.8333, 0.4022], ["C", 0.5, 1.0, 0.4022], ["C", 0.6667, 0.3333, 0.4022], ["C", 0.8333, 0.6667, 0.4022], ["C", 0.8333, 0.1667, 0.4022], ["Si", 1.0, 0.5, 0.3626], ["Si", 0.1667, 0.8333, 0.3626], ["Si", 0.0, 0.0, 0.3626], ["Si", 0.1667, 0.3333, 0.3626], ["Si", 0.3333, 0.6667, 0.3626], ["Si", 0.3333, 0.1667, 0.3626], ["Si", 0.5, 0.5, 0.3626], ["Si", 0.6667, 0.8333, 0.3626], ["Si", 0.5, 1.0, 0.3626], ["Si", 0.6667, 0.3333, 0.3626], ["Si", 0.8333, 0.6667, 0.3626], ["Si", 0.8333, 0.1667, 0.3626], ["C", 0.1667, 0.6667, 0.3494], ["C", 0.3333, 0.0, 0.3494], ["C", 0.1667, 0.1667, 0.3494], ["C", 0.3333, 0.5, 0.3494], ["C", 0.5, 0.8333, 0.3494], ["C", 0.5, 0.3333, 0.3494], ["C", 0.6667, 0.6667, 0.3494], ["C", 0.8333, 0.0, 0.3494], ["C", 0.6667, 0.1667, 0.3494], ["C", 0.8333, 0.5, 0.3494], ["C", 0.0, 0.8333, 0.3494], ["C", 0.0, 0.3333, 0.3494], ["H", 0.1667, 0.6667, 0.327], ["H", 0.3333, 0.0, 0.327], ["H", 0.1667, 0.1667, 0.327], ["H", 0.3333, 0.5, 0.327], ["H", 0.5, 0.8333, 0.327], ["H", 0.5, 0.3333, 0.327], ["H", 0.6667, 0.6667, 0.327], ["H", 0.8333, 0.0, 0.327], ["H", 0.6667, 0.1667, 0.327], ["H", 0.8333, 0.5, 0.327], ["H", 0.0, 0.8333, 0.327], ["H", 0.0, 0.3333, 0.327], ["Si", 0.9992, 0.4968, 0.0012], ["Si", 0.1615, 0.8254, 0.001], ["Si", 0.0064, 0.0008, 0.9998], ["Si", 0.1665, 0.334, 0.0013], ["Si", 0.3273, 0.6679, 0.9996], ["Si", 0.3348, 0.1671, 0.001], ["Si", 0.4968, 0.4968, 0.0024], ["Si", 0.6616, 0.8283, 0.0012], ["Si", 0.5061, 0.0016, 0.9989], ["Si", 0.6643, 0.3351, 0.0002], ["Si", 0.8293, 0.67, 0.9997], ["Si", 0.8373, 0.1695, 0.9995], ["C", 0.1634, 0.6627, 0.0146], ["C", 0.3333, 0.9973, 0.0115], ["C", 0.1686, 0.1681, 0.0134], ["C", 0.3318, 0.5025, 0.0129], ["C", 0.4971, 0.8326, 0.0129], ["C", 0.4993, 0.3316, 0.015], ["C", 0.6637, 0.6642, 0.0144], ["C", 0.8343, 0.9992, 0.0114], ["C", 0.6697, 0.1696, 0.0123], ["C", 0.8328, 0.5023, 0.0118], ["C", 0.9985, 0.8325, 0.0133], ["C", 0.0, 0.3318, 0.0145], ["Si", 0.1662, 0.6658, 0.0533], ["Si", 0.3337, 0.9995, 0.0522], ["Si", 0.1669, 0.1669, 0.053], ["Si", 0.3328, 0.5009, 0.0528], ["Si", 0.499, 0.8331, 0.0526], ["Si", 0.5, 0.3328, 0.0536], ["Si", 0.6664, 0.6662, 0.0533], ["Si", 0.8338, 0.0002, 0.0522], ["Si", 0.6672, 0.1673, 0.0524], ["Si", 0.8331, 0.5007, 0.0524], ["Si", 0.9995, 0.833, 0.0528], ["Si", 0.9999, 0.333, 0.0533], ["C", 0.1667, 0.5, 0.0657], ["C", 0.3333, 0.8333, 0.0657], ["C", 0.1667, 1.0, 0.0657], ["C", 0.3333, 0.3333, 0.0657], ["C", 0.5, 0.6667, 0.0657], ["C", 0.5, 0.1667, 0.0657], ["C", 0.6667, 0.5, 0.0657], ["C", 0.8333, 0.8333, 0.0657], ["C", 0.6667, 1.0, 0.0657], ["C", 0.8333, 0.3333, 0.0657], ["C", 0.0, 0.6667, 0.0657], ["C", 0.0, 0.1667, 0.0657], ["Si", 0.1667, 0.5, 0.1053], ["Si", 0.3333, 0.8333, 0.1053], ["Si", 0.1667, 1.0, 0.1053], ["Si", 0.3333, 0.3333, 0.1053], ["Si", 0.5, 0.6667, 0.1053], ["Si", 0.5, 0.1667, 0.1053], ["Si", 0.6667, 0.5, 0.1053], ["Si", 0.8333, 0.8333, 0.1053], ["Si", 0.6667, 1.0, 0.1053], ["Si", 0.8333, 0.3333, 0.1053], ["Si", 0.0, 0.6667, 0.1053], ["Si", 0.0, 0.1667, 0.1053], ["C", 0.1667, 0.6667, 0.1185], ["C", 0.3333, 0.0, 0.1185], ["C", 0.1667, 0.1667, 0.1185], ["C", 0.3333, 0.5, 0.1185], ["C", 0.5, 0.8333, 0.1185], ["C", 0.5, 0.3333, 0.1185], ["C", 0.6667, 0.6667, 0.1185], ["C", 0.8333, 0.0, 0.1185], ["C", 0.6667, 0.1667, 0.1185], ["C", 0.8333, 0.5, 0.1185], ["C", 0.0, 0.8333, 0.1185], ["C", 0.0, 0.3333, 0.1185], ["Si", 0.1667, 0.6667, 0.158], ["Si", 0.3333, 0.0, 0.158], ["Si", 0.1667, 0.1667, 0.158], ["Si", 0.3333, 0.5, 0.158], ["Si", 0.5, 0.8333, 0.158], ["Si", 0.5, 0.3333, 0.158], ["Si", 0.6667, 0.6667, 0.158], ["Si", 0.8333, 0.0, 0.158], ["Si", 0.6667, 0.1667, 0.158], ["Si", 0.8333, 0.5, 0.158], ["Si", 0.0, 0.8333, 0.158], ["Si", 0.0, 0.3333, 0.158], ["C", 1.0, 0.5, 0.1711], ["C", 0.1667, 0.8333, 0.1711], ["C", 0.0, 0.0, 0.1711], ["C", 0.1667, 0.3333, 0.1711], ["C", 0.3333, 0.6667, 0.1711], ["C", 0.3333, 0.1667, 0.1711], ["C", 0.5, 0.5, 0.1711], ["C", 0.6667, 0.8333, 0.1711], ["C", 0.5, 1.0, 0.1711], ["C", 0.6667, 0.3333, 0.1711], ["C", 0.8333, 0.6667, 0.1711], ["C", 0.8333, 0.1667, 0.1711], ["Si", 1.0, 0.5, 0.2107], ["Si", 0.1667, 0.8333, 0.2107], ["Si", 0.0, 0.0, 0.2107], ["Si", 0.1667, 0.3333, 0.2107], ["Si", 0.3333, 0.6667, 0.2107], ["Si", 0.3333, 0.1667, 0.2107], ["Si", 0.5, 0.5, 0.2107], ["Si", 0.6667, 0.8333, 0.2107], ["Si", 0.5, 1.0, 0.2107], ["Si", 0.6667, 0.3333, 0.2107], ["Si", 0.8333, 0.6667, 0.2107], ["Si", 0.8333, 0.1667, 0.2107], ["C", 0.1667, 0.6667, 0.2239], ["C", 0.3333, 0.0, 0.2239], ["C", 0.1667, 0.1667, 0.2239], ["C", 0.3333, 0.5, 0.2239], ["C", 0.5, 0.8333, 0.2239], ["C", 0.5, 0.3333, 0.2239], ["C", 0.6667, 0.6667, 0.2239], ["C", 0.8333, 0.0, 0.2239], ["C", 0.6667, 0.1667, 0.2239], ["C", 0.8333, 0.5, 0.2239], ["C", 0.0, 0.8333, 0.2239], ["C", 0.0, 0.3333, 0.2239], ["H", 0.1667, 0.6667, 0.2463], ["H", 0.3333, 0.0, 0.2463], ["H", 0.1667, 0.1667, 0.2463], ["H", 0.3333, 0.5, 0.2463], ["H", 0.5, 0.8333, 0.2463], ["H", 0.5, 0.3333, 0.2463], ["H", 0.6667, 0.6667, 0.2463], ["H", 0.8333, 0.0, 0.2463], ["H", 0.6667, 0.1667, 0.2463], ["H", 0.8333, 0.5, 0.2463], ["H", 0.0, 0.8333, 0.2463], ["H", 0.0, 0.3333, 0.2463], ["Si", 0.7944, 0.9724, 0.7621], ["O", 0.1673, 0.8281, 0.7199], ["Si", 0.0159, 0.968, 0.9334], ["O", 0.1169, 0.7885, 0.8728], ["O", 0.0909, 0.5929, 0.6615], ["O", 0.2304, 0.1894, 0.6588], ["Si", 0.628, 0.4926, 0.684], ["Si", 0.2171, 0.9472, 0.858], ["O", 0.9502, 0.1192, 0.7614], ["O", 0.4667, 0.3512, 0.9217], ["O", 0.8665, 0.1953, 0.9652], ["O", 0.4935, 0.49, 0.669], ["O", 0.5122, 0.1918, 0.8185], ["O", 0.0418, 0.0081, 0.9664], ["O", 0.3744, 0.5895, 0.8591], ["Si", 0.901, 0.3985, 0.8313], ["O", 0.1137, 0.6449, 0.9192], ["O", 0.0109, 0.4631, 0.8575], ["Si", 0.8332, 0.8384, 0.6224], ["O", 0.5709, 0.3018, 0.872], ["O", 0.0527, 0.3546, 0.9203], ["Si", 0.1821, 0.9389, 0.6953], ["O", 0.7846, 0.8525, 0.7415], ["O", 0.5778, 0.8938, 0.916], ["O", 0.3381, 0.8792, 0.9295], ["O", 0.4849, 0.4717, 0.9684], ["O", 0.115, 0.6354, 0.7593], ["Sc", 0.0628, 0.4183, 0.6359], ["Si", 0.5253, 0.9658, 0.7382], ["Si", 0.5046, 0.5757, 0.8434], ["O", 0.8635, 0.6043, 0.9004], ["Sc", 0.0683, 0.1683, 0.6841], ["O", 0.2401, 0.6305, 0.7099], ["O", 0.5173, 0.2162, 0.6507], ["Si", 0.4942, 0.3347, 0.9539], ["Si", 0.5181, 0.1816, 0.7053], ["O", 0.6824, 0.8296, 0.6085], ["O", 0.9696, 0.9803, 0.6075], ["Si", 0.7906, 0.101, 0.8551], ["O", 0.3309, 0.5579, 0.9133], ["O", 0.1025, 0.2818, 0.7178], ["O", 0.3286, 0.1821, 0.6073], ["Sc", 0.5152, 0.708, 0.8966], ["Si", 0.2445, 0.6179, 0.6757], ["O", 0.7331, 0.4832, 0.6586], ["O", 0.8121, 0.136, 0.6058], ["O", 0.8445, 0.2231, 0.8307], ["O", 0.9797, 0.475, 0.8024], ["O", 0.6253, 0.6398, 0.9234], ["O", 0.8021, 0.2993, 0.6442], ["O", 0.0028, 0.4769, 0.967], ["Sc", 0.8342, 0.8407, 0.7024], ["O", 0.9634, 0.2053, 0.6518], ["O", 0.1636, 0.8446, 0.609], ["O", 0.6412, 0.3408, 0.9658], ["O", 0.5005, 0.1061, 0.7368], ["Si", 0.0403, 0.4722, 0.7716], ["O", 0.1424, 0.7908, 0.9678], ["Sc", 0.4891, 0.8254, 0.629], ["O", 0.3338, 0.6669, 0.6077], ["Si", 0.2226, 0.7269, 0.734], ["Si", 0.0329, 0.2779, 0.7473], ["O", 0.6573, 0.1696, 0.6936], ["O", 0.3765, 0.0246, 0.8736], ["O", 0.55, 0.1334, 0.9171], ["O", 0.0656, 0.8608, 0.9211], ["O", 0.239, 0.9312, 0.8256], ["Si", 0.0321, 0.7206, 0.9019], ["O", 0.3529, 0.189, 0.9666], ["O", 0.0007, 0.527, 0.6084], ["O", 0.5089, 0.9044, 0.8104], ["O", 0.6729, 0.123, 0.8727], ["O", 0.1543, 0.8757, 0.6635], ["O", 0.1681, 0.353, 0.6089], ["O", 0.8134, 0.6874, 0.9657], ["O", 0.6473, 0.805, 0.9676], ["O", 0.5385, 0.0099, 0.9656], ["O", 0.9296, 0.1195, 0.8732], ["O", 0.7609, 0.4253, 0.8341], ["O", 0.0612, 0.9843, 0.7023], ["Si", 0.6824, 0.033, 0.6892], ["O", 0.1532, 0.3362, 0.9664], ["Sc", 0.3109, 0.0728, 0.6415], ["O", 0.5506, 0.9098, 0.7081], ["O", 0.8449, 0.698, 0.6087], ["Sc", 0.2618, 0.3593, 0.9241], ["Sc", 0.1742, 0.4908, 0.8802], ["O", 0.3529, 0.0701, 0.6931], ["Si", 0.7301, 0.7525, 0.9463], ["O", 0.767, 0.921, 0.7947], ["Sc", 0.6568, 0.5054, 0.8964], ["Si", 0.8064, 0.1518, 0.6386], ["Si", 0.6715, 0.3375, 0.6397], ["Sc", 0.406, 0.0001, 0.801], ["O", 0.3038, 0.6722, 0.9654], ["O", 0.9249, 0.3514, 0.7496], ["O", 0.4985, 0.4259, 0.8335], ["O", 0.49, 0.4968, 0.6082], ["Si", 0.539, 0.1403, 0.8831], ["O", 0.5654, 0.3487, 0.7053], ["O", 0.6175, 0.6255, 0.8703], ["O", 0.5645, 0.6884, 0.8182], ["O", 0.8446, 0.8946, 0.9291], ["O", 0.6712, 0.3586, 0.6065], ["O", 0.844, 0.8365, 0.6551], ["Si", 0.0075, 0.34, 0.9521], ["Sc", 0.3503, 0.388, 0.6397], ["Si", 0.5851, 0.336, 0.8363], ["O", 0.2067, 0.3145, 0.881], ["O", 0.7053, 0.9319, 0.8463], ["Si", 0.5114, 0.9792, 0.9319], ["O", 0.4876, 0.9901, 0.609], ["O", 0.1362, 0.0424, 0.8645], ["Si", 0.6323, 0.8625, 0.8156], ["O", 0.6631, 0.0114, 0.7577], ["O", 0.6722, 0.0099, 0.6542], ["O", 0.0992, 0.1181, 0.9154], ["O", 0.1461, 0.4002, 0.7708], ["O", 0.8313, 0.0396, 0.697], ["Sc", 0.0261, 0.7045, 0.637], ["O", 0.3824, 0.76, 0.6635], ["Si", 0.2215, 0.7366, 0.9453], ["O", 0.2286, 0.4657, 0.6635], ["O", 0.3737, 0.8371, 0.7516], ["O", 0.7322, 0.6326, 0.7019], ["Si", 0.0873, 0.1433, 0.8806]]}, "structure_after_r2scan": {"lattice_angstrom": [[9.228, 5.328, 0.0], [-9.228, 5.328, 0.0], [0.0, 0.0, 47.802]], "sites_fractional": [["Si", 0.0006, 0.5059, 0.5738], ["Si", 0.168, 0.8369, 0.5738], ["Si", 0.9981, 0.9994, 0.5726], ["Si", 0.1676, 0.3368, 0.5741], ["Si", 0.3322, 0.6648, 0.5734], ["Si", 0.3342, 0.1712, 0.5733], ["Si", 0.4974, 0.4989, 0.5742], ["Si", 0.6692, 0.8322, 0.5721], ["Si", 0.4964, 0.9996, 0.5745], ["Si", 0.6659, 0.3368, 0.5728], ["Si", 0.835, 0.6696, 0.5726], ["Si", 0.8291, 0.1627, 0.5718], ["C", 0.1676, 0.6695, 0.5603], ["C", 0.3332, 0.0024, 0.5605], ["C", 0.1646, 0.1679, 0.5609], ["C", 0.3324, 0.5001, 0.5597], ["C", 0.5018, 0.8342, 0.561], ["C", 0.5003, 0.3351, 0.5597], ["C", 0.6668, 0.6657, 0.5602], ["C", 0.8328, 0.9993, 0.559], ["C", 0.664, 0.1671, 0.5606], ["C", 0.834, 0.5031, 0.5603], ["C", 0.0012, 0.8348, 0.5597], ["C", 0.9977, 0.3346, 0.5614], ["Si", 0.1668, 0.6671, 0.521], ["Si", 0.3334, 0.0003, 0.521], ["Si", 0.1662, 0.1669, 0.5211], ["Si", 0.3331, 0.4997, 0.5208], ["Si", 0.5005, 0.8335, 0.521], ["Si", 0.4999, 0.3336, 0.5207], ["Si", 0.6664, 0.666, 0.5207], ["Si", 0.8331, 0.9995, 0.5201], ["Si", 0.6653, 0.1664, 0.5209], ["Si", 0.8337, 0.5009, 0.5207], ["Si", 0.0005, 0.8335, 0.5206], ["Si", 0.9999, 0.334, 0.5212], ["C", 0.1667, 0.5, 0.5076], ["C", 0.3333, 0.8333, 0.5076], ["C", 0.1667, 1.0, 0.5076], ["C", 0.3333, 0.3333, 0.5076], ["C", 0.5, 0.6667, 0.5076], ["C", 0.5, 0.1667, 0.5076], ["C", 0.6667, 0.5, 0.5076], ["C", 0.8333, 0.8333, 0.5076], ["C", 0.6667, 1.0, 0.5076], ["C", 0.8333, 0.3333, 0.5076], ["C", 0.0, 0.6667, 0.5076], ["C", 0.0, 0.1667, 0.5076], ["Si", 0.1667, 0.5, 0.4679], ["Si", 0.3333, 0.8333, 0.4679], ["Si", 0.1667, 1.0, 0.4679], ["Si", 0.3333, 0.3333, 0.4679], ["Si", 0.5, 0.6667, 0.4679], ["Si", 0.5, 0.1667, 0.4679], ["Si", 0.6667, 0.5, 0.4679], ["Si", 0.8333, 0.8333, 0.4679], ["Si", 0.6667, 1.0, 0.4679], ["Si", 0.8333, 0.3333, 0.4679], ["Si", 0.0, 0.6667, 0.4679], ["Si", 0.0, 0.1667, 0.4679], ["C", 0.1667, 0.6667, 0.4547], ["C", 0.3333, 0.0, 0.4547], ["C", 0.1667, 0.1667, 0.4547], ["C", 0.3333, 0.5, 0.4547], ["C", 0.5, 0.8333, 0.4547], ["C", 0.5, 0.3333, 0.4547], ["C", 0.6667, 0.6667, 0.4547], ["C", 0.8333, 0.0, 0.4547], ["C", 0.6667, 0.1667, 0.4547], ["C", 0.8333, 0.5, 0.4547], ["C", 0.0, 0.8333, 0.4547], ["C", 0.0, 0.3333, 0.4547], ["Si", 0.1667, 0.6667, 0.4153], ["Si", 0.3333, 0.0, 0.4153], ["Si", 0.1667, 0.1667, 0.4153], ["Si", 0.3333, 0.5, 0.4153], ["Si", 0.5, 0.8333, 0.4153], ["Si", 0.5, 0.3333, 0.4153], ["Si", 0.6667, 0.6667, 0.4153], ["Si", 0.8333, 0.0, 0.4153], ["Si", 0.6667, 0.1667, 0.4153], ["Si", 0.8333, 0.5, 0.4153], ["Si", 0.0, 0.8333, 0.4153], ["Si", 0.0, 0.3333, 0.4153], ["C", 1.0, 0.5, 0.4022], ["C", 0.1667, 0.8333, 0.4022], ["C", 0.0, 0.0, 0.4022], ["C", 0.1667, 0.3333, 0.4022], ["C", 0.3333, 0.6667, 0.4022], ["C", 0.3333, 0.1667, 0.4022], ["C", 0.5, 0.5, 0.4022], ["C", 0.6667, 0.8333, 0.4022], ["C", 0.5, 1.0, 0.4022], ["C", 0.6667, 0.3333, 0.4022], ["C", 0.8333, 0.6667, 0.4022], ["C", 0.8333, 0.1667, 0.4022], ["Si", 1.0, 0.5, 0.3626], ["Si", 0.1667, 0.8333, 0.3626], ["Si", 0.0, 0.0, 0.3626], ["Si", 0.1667, 0.3333, 0.3626], ["Si", 0.3333, 0.6667, 0.3626], ["Si", 0.3333, 0.1667, 0.3626], ["Si", 0.5, 0.5, 0.3626], ["Si", 0.6667, 0.8333, 0.3626], ["Si", 0.5, 1.0, 0.3626], ["Si", 0.6667, 0.3333, 0.3626], ["Si", 0.8333, 0.6667, 0.3626], ["Si", 0.8333, 0.1667, 0.3626], ["C", 0.1667, 0.6667, 0.3494], ["C", 0.3333, 0.0, 0.3494], ["C", 0.1667, 0.1667, 0.3494], ["C", 0.3333, 0.5, 0.3494], ["C", 0.5, 0.8333, 0.3494], ["C", 0.5, 0.3333, 0.3494], ["C", 0.6667, 0.6667, 0.3494], ["C", 0.8333, 0.0, 0.3494], ["C", 0.6667, 0.1667, 0.3494], ["C", 0.8333, 0.5, 0.3494], ["C", 0.0, 0.8333, 0.3494], ["C", 0.0, 0.3333, 0.3494], ["H", 0.1667, 0.6667, 0.327], ["H", 0.3333, 0.0, 0.327], ["H", 0.1667, 0.1667, 0.327], ["H", 0.3333, 0.5, 0.327], ["H", 0.5, 0.8333, 0.327], ["H", 0.5, 0.3333, 0.327], ["H", 0.6667, 0.6667, 0.327], ["H", 0.8333, 0.0, 0.327], ["H", 0.6667, 0.1667, 0.327], ["H", 0.8333, 0.5, 0.327], ["H", 0.0, 0.8333, 0.327], ["H", 0.0, 0.3333, 0.327], ["Si", 0.9993, 0.496, 0.0007], ["Si", 0.1624, 0.826, 0.001], ["Si", 0.0062, 0.9996, 0.9995], ["Si", 0.1669, 0.3332, 0.0012], ["Si", 0.3282, 0.6674, 0.9994], ["Si", 0.3345, 0.1658, 0.0007], ["Si", 0.4969, 0.4961, 0.0019], ["Si", 0.6617, 0.8272, 0.0007], ["Si", 0.5064, 0.0003, 0.9987], ["Si", 0.6645, 0.3341, 0.9999], ["Si", 0.8299, 0.6694, 0.9994], ["Si", 0.8375, 0.1684, 0.9991], ["C", 0.1636, 0.6624, 0.0143], ["C", 0.3342, 0.997, 0.0116], ["C", 0.1683, 0.1671, 0.0132], ["C", 0.3323, 0.5019, 0.0127], ["C", 0.4979, 0.8319, 0.0128], ["C", 0.4994, 0.331, 0.0147], ["C", 0.6639, 0.6634, 0.0141], ["C", 0.8341, 0.9981, 0.0111], ["C", 0.6698, 0.1687, 0.012], ["C", 0.833, 0.5015, 0.0115], ["C", 0.9989, 0.8319, 0.0132], ["C", 0.0003, 0.3312, 0.0143], ["Si", 0.1661, 0.6655, 0.0531], ["Si", 0.3339, 0.9995, 0.0521], ["Si", 0.1669, 0.1667, 0.0528], ["Si", 0.333, 0.5008, 0.0527], ["Si", 0.4991, 0.8328, 0.0525], ["Si", 0.5, 0.3327, 0.0534], ["Si", 0.6662, 0.6658, 0.0531], ["Si", 0.8337, 0.9999, 0.052], ["Si", 0.6674, 0.1672, 0.0522], ["Si", 0.8332, 0.5006, 0.0522], ["Si", 0.9994, 0.8328, 0.0527], ["Si", 0.9999, 0.3328, 0.0531], ["C", 0.1667, 0.5, 0.0657], ["C", 0.3333, 0.8333, 0.0657], ["C", 0.1667, 1.0, 0.0657], ["C", 0.3333, 0.3333, 0.0657], ["C", 0.5, 0.6667, 0.0657], ["C", 0.5, 0.1667, 0.0657], ["C", 0.6667, 0.5, 0.0657], ["C", 0.8333, 0.8333, 0.0657], ["C", 0.6667, 1.0, 0.0657], ["C", 0.8333, 0.3333, 0.0657], ["C", 0.0, 0.6667, 0.0657], ["C", 0.0, 0.1667, 0.0657], ["Si", 0.1667, 0.5, 0.1053], ["Si", 0.3333, 0.8333, 0.1053], ["Si", 0.1667, 1.0, 0.1053], ["Si", 0.3333, 0.3333, 0.1053], ["Si", 0.5, 0.6667, 0.1053], ["Si", 0.5, 0.1667, 0.1053], ["Si", 0.6667, 0.5, 0.1053], ["Si", 0.8333, 0.8333, 0.1053], ["Si", 0.6667, 1.0, 0.1053], ["Si", 0.8333, 0.3333, 0.1053], ["Si", 0.0, 0.6667, 0.1053], ["Si", 0.0, 0.1667, 0.1053], ["C", 0.1667, 0.6667, 0.1185], ["C", 0.3333, 0.0, 0.1185], ["C", 0.1667, 0.1667, 0.1185], ["C", 0.3333, 0.5, 0.1185], ["C", 0.5, 0.8333, 0.1185], ["C", 0.5, 0.3333, 0.1185], ["C", 0.6667, 0.6667, 0.1185], ["C", 0.8333, 0.0, 0.1185], ["C", 0.6667, 0.1667, 0.1185], ["C", 0.8333, 0.5, 0.1185], ["C", 0.0, 0.8333, 0.1185], ["C", 0.0, 0.3333, 0.1185], ["Si", 0.1667, 0.6667, 0.158], ["Si", 0.3333, 0.0, 0.158], ["Si", 0.1667, 0.1667, 0.158], ["Si", 0.3333, 0.5, 0.158], ["Si", 0.5, 0.8333, 0.158], ["Si", 0.5, 0.3333, 0.158], ["Si", 0.6667, 0.6667, 0.158], ["Si", 0.8333, 0.0, 0.158], ["Si", 0.6667, 0.1667, 0.158], ["Si", 0.8333, 0.5, 0.158], ["Si", 0.0, 0.8333, 0.158], ["Si", 0.0, 0.3333, 0.158], ["C", 1.0, 0.5, 0.1711], ["C", 0.1667, 0.8333, 0.1711], ["C", 0.0, 0.0, 0.1711], ["C", 0.1667, 0.3333, 0.1711], ["C", 0.3333, 0.6667, 0.1711], ["C", 0.3333, 0.1667, 0.1711], ["C", 0.5, 0.5, 0.1711], ["C", 0.6667, 0.8333, 0.1711], ["C", 0.5, 1.0, 0.1711], ["C", 0.6667, 0.3333, 0.1711], ["C", 0.8333, 0.6667, 0.1711], ["C", 0.8333, 0.1667, 0.1711], ["Si", 1.0, 0.5, 0.2107], ["Si", 0.1667, 0.8333, 0.2107], ["Si", 0.0, 0.0, 0.2107], ["Si", 0.1667, 0.3333, 0.2107], ["Si", 0.3333, 0.6667, 0.2107], ["Si", 0.3333, 0.1667, 0.2107], ["Si", 0.5, 0.5, 0.2107], ["Si", 0.6667, 0.8333, 0.2107], ["Si", 0.5, 1.0, 0.2107], ["Si", 0.6667, 0.3333, 0.2107], ["Si", 0.8333, 0.6667, 0.2107], ["Si", 0.8333, 0.1667, 0.2107], ["C", 0.1667, 0.6667, 0.2239], ["C", 0.3333, 0.0, 0.2239], ["C", 0.1667, 0.1667, 0.2239], ["C", 0.3333, 0.5, 0.2239], ["C", 0.5, 0.8333, 0.2239], ["C", 0.5, 0.3333, 0.2239], ["C", 0.6667, 0.6667, 0.2239], ["C", 0.8333, 0.0, 0.2239], ["C", 0.6667, 0.1667, 0.2239], ["C", 0.8333, 0.5, 0.2239], ["C", 0.0, 0.8333, 0.2239], ["C", 0.0, 0.3333, 0.2239], ["H", 0.1667, 0.6667, 0.2463], ["H", 0.3333, 0.0, 0.2463], ["H", 0.1667, 0.1667, 0.2463], ["H", 0.3333, 0.5, 0.2463], ["H", 0.5, 0.8333, 0.2463], ["H", 0.5, 0.3333, 0.2463], ["H", 0.6667, 0.6667, 0.2463], ["H", 0.8333, 0.0, 0.2463], ["H", 0.6667, 0.1667, 0.2463], ["H", 0.8333, 0.5, 0.2463], ["H", 0.0, 0.8333, 0.2463], ["H", 0.0, 0.3333, 0.2463], ["Si", 0.8058, 0.9639, 0.7619], ["O", 0.1766, 0.8149, 0.7181], ["Si", 0.0158, 0.9643, 0.9333], ["O", 0.1283, 0.7794, 0.8737], ["O", 0.1022, 0.5901, 0.6607], ["O", 0.2362, 0.1752, 0.6574], ["Si", 0.6313, 0.4825, 0.6833], ["Si", 0.2303, 0.9357, 0.8583], ["O", 0.9615, 0.1104, 0.7604], ["O", 0.4687, 0.3468, 0.9213], ["O", 0.8671, 0.1932, 0.9648], ["O", 0.4969, 0.476, 0.6677], ["O", 0.5179, 0.1731, 0.8183], ["O", 0.0419, 0.0061, 0.966], ["O", 0.3803, 0.5762, 0.8548], ["Si", 0.9056, 0.3804, 0.8284], ["O", 0.1136, 0.6419, 0.9208], ["O", 0.0216, 0.4501, 0.8536], ["Si", 0.8365, 0.8337, 0.6219], ["O", 0.5794, 0.2914, 0.8711], ["O", 0.0549, 0.3495, 0.92], ["Si", 0.1938, 0.9308, 0.6943], ["O", 0.795, 0.8424, 0.7416], ["O", 0.5743, 0.8839, 0.9154], ["O", 0.339, 0.8795, 0.9289], ["O", 0.4845, 0.4698, 0.9677], ["O", 0.1248, 0.6246, 0.7581], ["Sc", 0.0678, 0.413, 0.6354], ["Si", 0.5363, 0.9579, 0.7379], ["Si", 0.5142, 0.5608, 0.8414], ["O", 0.8679, 0.5949, 0.8984], ["Sc", 0.0782, 0.1551, 0.6824], ["O", 0.2507, 0.6185, 0.7094], ["O", 0.5249, 0.2028, 0.65], ["Si", 0.4938, 0.3319, 0.9538], ["Si", 0.5281, 0.1738, 0.7053], ["O", 0.6852, 0.8262, 0.6082], ["O", 0.9703, 0.9759, 0.6068], ["Si", 0.8004, 0.0892, 0.8543], ["O", 0.3349, 0.5536, 0.9097], ["O", 0.122, 0.2684, 0.7166], ["O", 0.3353, 0.183, 0.6069], ["Sc", 0.5228, 0.7034, 0.8948], ["Si", 0.2536, 0.6098, 0.6751], ["O", 0.7378, 0.4745, 0.6582], ["O", 0.8115, 0.1305, 0.6054], ["O", 0.8502, 0.205, 0.8289], ["O", 0.9757, 0.4508, 0.7988], ["O", 0.6315, 0.6385, 0.9223], ["O", 0.8112, 0.2942, 0.6438], ["O", 0.0026, 0.4744, 0.9665], ["Sc", 0.8423, 0.8315, 0.7021], ["O", 0.9715, 0.1968, 0.6507], ["O", 0.1658, 0.8435, 0.6082], ["O", 0.6415, 0.3391, 0.9654], ["O", 0.5134, 0.0992, 0.7369], ["Si", 0.0485, 0.4588, 0.7688], ["O", 0.1465, 0.796, 0.9676], ["Sc", 0.4932, 0.8217, 0.6285], ["O", 0.3362, 0.6668, 0.6073], ["Si", 0.2333, 0.7173, 0.733], ["Si", 0.0482, 0.2666, 0.7453], ["O", 0.6679, 0.163, 0.6934], ["O", 0.3932, 0.0105, 0.8724], ["O", 0.5603, 0.1288, 0.9165], ["O", 0.0593, 0.8538, 0.9202], ["O", 0.2466, 0.9135, 0.8259], ["Si", 0.0348, 0.7136, 0.9022], ["O", 0.3525, 0.1866, 0.9663], ["O", 0.0051, 0.5242, 0.6082], ["O", 0.5162, 0.8854, 0.8093], ["O", 0.6898, 0.1193, 0.8726], ["O", 0.168, 0.8705, 0.6624], ["O", 0.1709, 0.3491, 0.6082], ["O", 0.8146, 0.687, 0.9653], ["O", 0.6457, 0.8016, 0.967], ["O", 0.5383, 0.0056, 0.9653], ["O", 0.9424, 0.1057, 0.871], ["O", 0.7671, 0.4077, 0.832], ["O", 0.0691, 0.971, 0.7011], ["Si", 0.6917, 0.0257, 0.6889], ["O", 0.1545, 0.3357, 0.9662], ["Sc", 0.3196, 0.061, 0.639], ["O", 0.5597, 0.9022, 0.7077], ["O", 0.8469, 0.6939, 0.608], ["Sc", 0.2612, 0.3584, 0.9236], ["Sc", 0.1869, 0.4813, 0.8753], ["O", 0.3633, 0.062, 0.6935], ["Si", 0.7308, 0.7513, 0.9459], ["O", 0.7804, 0.916, 0.7948], ["Sc", 0.6596, 0.4942, 0.8969], ["Si", 0.814, 0.1457, 0.6383], ["Si", 0.6777, 0.3289, 0.6394], ["Sc", 0.4115, 0.9812, 0.8009], ["O", 0.3063, 0.6727, 0.9651], ["O", 0.9417, 0.3418, 0.7453], ["O", 0.5085, 0.412, 0.8313], ["O", 0.4923, 0.4971, 0.6075], ["Si", 0.5526, 0.1321, 0.8825], ["O", 0.5727, 0.3399, 0.7047], ["O", 0.6173, 0.6067, 0.8696], ["O", 0.5841, 0.6773, 0.817], ["O", 0.8447, 0.8947, 0.9287], ["O", 0.6754, 0.3534, 0.6064], ["O", 0.8516, 0.832, 0.6546], ["Si", 0.0087, 0.3379, 0.9518], ["Sc", 0.354, 0.376, 0.638], ["Si", 0.5926, 0.3204, 0.8353], ["O", 0.2147, 0.3063, 0.8802], ["O", 0.7081, 0.9183, 0.8465], ["Si", 0.5129, 0.9733, 0.9317], ["O", 0.4848, 0.985, 0.6087], ["O", 0.1565, 0.0376, 0.8647], ["Si", 0.6436, 0.8501, 0.8152], ["O", 0.6739, 0.0013, 0.7572], ["O", 0.68, 0.0039, 0.6539], ["O", 0.105, 0.113, 0.915], ["O", 0.1566, 0.3899, 0.7691], ["O", 0.8397, 0.0303, 0.6965], ["Sc", 0.0332, 0.6993, 0.6361], ["O", 0.3924, 0.7528, 0.6635], ["Si", 0.2241, 0.7387, 0.9457], ["O", 0.2352, 0.4582, 0.6622], ["O", 0.3834, 0.8289, 0.7508], ["O", 0.7351, 0.6246, 0.7007], ["Si", 0.0997, 0.1338, 0.8801]]}, "definitions": "The barrier for holes is the channel's valence edge less the insulator's, and that for electrons is the insulator's conduction edge less the channel's. By our own rule, the glass's valence edge passes over one filled level for every 20 anions, which in oxides usually puts it 0.2 to 0.7 eV under the highest, and with nitrogen can put it further. Its conduction edge passes over up to as many empty levels that are spread over fewer than ten atoms.", "run_times": ["r²SCAN and HSE06 on the channel's crystal (8 atoms): 8 s on 16 vCPUs (Intel Xeon).", "melt, quench and vibrations of the glass with PET-MAD, 6 runs (114 atoms): 978 to 2,525 s each on 4 vCPUs (AMD EPYC, Intel Xeon).", "r²SCAN relaxation of the glass in the DFT code, 6 runs (114 atoms): 125 to 663 s each on 16 vCPUs (AMD EPYC, Intel Xeon).", "levels of the glass in the DFT code, once with HSE06 and twice with dielectric-dependent PBE0, 6 runs (114 atoms): 268 to 544 s each on 16 vCPUs (AMD EPYC, Intel Xeon).", "melt and quench of the insulator on the channel with PET-MAD, 10 runs (294 atoms): 718 to 2,287 s each on 16 vCPUs (AMD EPYC, Intel Xeon).", "r²SCAN relaxation of the stack in the DFT code, 10 runs (390 atoms): 190 to 456 s each on 16 vCPUs (AMD EPYC, Intel Xeon)."]}